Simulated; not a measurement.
{"title": "HF splitting its H–F bond, from starts over AlF and N, on AlN(0001), with three F for every four top Al atoms, at site 2", "sort": "a cation's further halogenation", "process": "chemical etching, by neutral molecules or atoms in a vacuum, with no ions, light or solvent", "equation": "*AlF + HF(g) → *AlF–F + H (on 1 N)", "notation": "A star marks an atom that is bound to the rest of the solid, a dot a dangling bond, and (g) one molecule or atom in the gas. A cation is written with every halogen that touches it, shared ones included, and without its other anions, so that isn't its valence.", "surface": "AlN(0001), with three F for every four top Al atoms.", "molecules": ["HF, hydrogen fluoride"], "series": [{"series": "A molecule parts over two of the surface's atoms (the proton's relay: none; the surface: AlN(0001), with three F for every four top Al atoms; the site: 2; the cation's halogens: F; the atoms to which its halves are drawn: Al and N)", "what_changes": "the etchant", "here": "HF"}, {"series": "A molecule parts over two of the surface's atoms (the etchant: HF; the surface: AlN(0001), with three F for every four top Al atoms; the site: 2; the cation's halogens: F; the atoms to which its halves are drawn: Al and N)", "what_changes": "the proton's relay", "here": "none"}, {"series": "A molecule parts over two of the surface's atoms (the etchant: HF; the proton's relay: none; the cation's halogens: F; the atoms to which its halves are drawn: a cation and N)", "what_changes": "the surface and its site", "here": "AlN(0001), with three F for every four top Al atoms; site 2, Al and N"}], "method": {"slab": "The slab was cut from the bulk crystal, with 4 bilayers, and H on three in four of the back's N atoms, which fills its bands. The lowest 2 bilayers and those H are held. The top's arrangement is the lowest in DFT of several that annealing with the learned potential PET-MAD-S proposed. For this record DFT relaxed all but the 57 held atoms of the slab's 114 (Al₄₈N₄₈H₉F₉), in a periodic cell of 10.75 by 10.75 Å at 120° (1.00 nm²) that is 25 Å high. The cell's sides and the held atoms' places were set beforehand, with our DFT code, another plane-wave PAW code.", "dft": "Plane-wave PAW DFT in VASP 6.6.1, with a cutoff of 500 eV, the Γ point alone, Gaussian smearing of 0.01 eV and a dipole correction. Each gas is one molecule in a box, at the same cutoff. The PAW datasets are VASP's Al, F_GW_new, H_GW and N_GW_new, whose projectors are applied in real space on slabs. Structures were converged on r²SCAN+rVV10's own forces, to 0.03 eV/Å unless a doubt says otherwise, by our optimiser, in which a learned potential only chooses the next point. Each energy is then a single point from a fresh start, with its total moment held at a whole number. Where a closed shell on a slab had orbitals that polarise easily, or a narrow gap, a start with opposed moments was tried too, and a triplet if that won, if the gap was narrow or, in r²SCAN+rVV10, if one atom had filled and empty levels close together. A molecule with a small gap was tried at other total moments. Other methods began from r²SCAN+rVV10's moments, and on a slab kept an open shell's total. The lowest state is given, and that search can miss a lower one. The values in HSE06-D3(BJ), rev-vdW-DF2 and RPBE are such single points on r²SCAN+rVV10's structures, and not those methods' own minima or saddles. RPBE has no dispersion term, so can put a state that dispersion binds, as it does a large adsorbed molecule, far too high. Short launches in RPBE start each run, seed its spins, and print the charges of r²SCAN+rVV10's orbitals, which they then hold still. Their energies and forces, of which VASP can warn, aren't used. HSE06's exact exchange is on VASP's coarser grid (PRECFOCK = Fast), which by an estimate puts about 1% of such cases off by 0.02 to 0.05 eV, or over 10% of a small value.", "search": "Paths were searched with the potential PET-MAD (PET-MAD-S 1.6, learned from r²SCAN without spin), with D3(BJ) added. From 3 choices of reacting atoms it relaxed 99 poses with the bonds half made, tried to climb from 5 of them to saddles, and drove the bonds from 26 other starts, and found 3 paths, repeats included. 3 of the lowest paths were then tried in DFT. The record gives one that runs downhill from the gas if there is one, and otherwise the lowest, preferring those without side reactions. Each saddle has a negative curvature in DFT, and was followed down on both sides. A lower path, or another reaction altogether, may exist. Any barrier between the gas and the path's start wasn't searched for in DFT. Beside those counts, a second search from 25 new starts, with another learned potential, offered DFT one further path.", "zero_point_terms": "They are harmonic, from the vibrations of 10 atoms at and around the reacting bonds, with all the others held. DFT's are from central differences of 0.03 Å, which soften the turning of an X–H, so that a free H₂'s or HF's reads up to about 200i cm⁻¹. "}, "known_errors": ["This sort of step hasn't been checked against measurements. Where 17 saddles from the same search were set against experiments, mostly for small molecules on silicon and metals, r²SCAN+rVV10's energy from the gas was off by 0.38 eV on average (70% of their mean size), and too low in 16. These checks, and any counts of repeated searches, are from calculations in our DFT code, another code. The quickest 26 of 28 steps that were searched afresh in both codes had the same sort of outcome, though in one a search found only a part of the path. Their r²SCAN+rVV10 barriers and other energies differed by a mean 0.018 eV (under 2%), and by at most 0.05 eV but for two reaction energies (0.13 and 0.28 eV), whose searches probably found different products. The other 2 weren't compared.", "In a random 44 steps with a whole barrier, a harder search from another seed moved that by a mean 0.04 eV (3%), and lowered no highest saddle by over 0.05 eV, but in two it found only a barrier 0.3 or 0.5 eV (5 or 48%) higher. Of eight with a partial or stray path, it lowered one by 1.05 eV (75% of those barriers' mean). Of 11 with no barrier, it gave a saddle in one. ", "Energies are electronic ones, extrapolated to no smearing, with no zero-point, thermal or entropy terms and no spin–orbit coupling. They hold for this slab and coverage, and the slab's size wasn't varied for this case."], "doubts": ["Some of these results are doubtful; see the notes after them."], "reacting_bonds": {"mechanism_searched": "The molecule's F goes to Al. Its H is drawn towards N, but may end elsewhere.", "site_and_mechanism": "over two bonded atoms", "bonds_to_form": ["Al92–F115"], "bonds_to_break": ["F115–H116"], "pairs_that_the_search_drew_together": ["N80–H116"], "bonds_free_to_break_or_stay": ["Al92–N80"]}, "outcome": "One saddle was found on the path.", "values": [{"quantity": "barrier, for a later part of the step", "definition": "The energy of the saddle less that of the adsorbed complex. The path itself starts 0.22 eV above the latter, and no barrier between those two was calculated.", "eV": {"r²SCAN+rVV10": 1.21, "HSE06-D3(BJ)": 1.29, "rev-vdW-DF2": 1.15, "RPBE": 1.34}, "agreement": "The slab's 3 methods with dispersion span 0.14 eV, or 12% of r²SCAN+rVV10's value.", "zero_point_term_to_add_eV": {"r²SCAN+rVV10": -0.07}}, {"quantity": "saddle's energy from the gas, for a later part of the step", "definition": "The energy of the saddle less that of the reactants apart. It's negative where the saddle lies below the gas's level.", "eV": {"r²SCAN+rVV10": -0.35, "HSE06-D3(BJ)": -0.1, "rev-vdW-DF2": -0.15, "RPBE": 0.5}, "agreement": "The slab's 3 methods with dispersion agree on the sign, and span 0.25 eV, or 71% of r²SCAN+rVV10's value. RPBE, without dispersion, has the opposite sign to r²SCAN+rVV10.", "zero_point_term_to_add_eV": {"r²SCAN+rVV10": 0.0}}, {"quantity": "reverse barrier, for a part of the step", "definition": "The energy of the saddle less that of the path's end.", "eV": {"r²SCAN+rVV10": 0.79, "HSE06-D3(BJ)": 0.81, "rev-vdW-DF2": 0.67, "RPBE": 0.78}, "agreement": "The slab's 3 methods with dispersion span 0.14 eV, or 18% of r²SCAN+rVV10's value.", "zero_point_term_to_add_eV": {"r²SCAN+rVV10": -0.12}}, {"quantity": "adsorption energy", "definition": "The energy of the adsorbed complex less that of the reactants apart. It's negative where the gas binds, before it reacts. Only places near the reacting sites were searched.", "eV": {"r²SCAN+rVV10": -1.56, "HSE06-D3(BJ)": -1.39, "rev-vdW-DF2": -1.3, "RPBE": -0.84}, "agreement": "The slab's 3 methods with dispersion agree on the sign, and span 0.26 eV, or 17% of r²SCAN+rVV10's value. RPBE, without dispersion, has the same sign as r²SCAN+rVV10.", "zero_point_term_to_add_eV": {"r²SCAN+rVV10": 0.07}}, {"quantity": "reaction energy", "definition": "The energy of the path's end less that of the reactants apart. It's negative where the step releases energy. The product is the minimum in which this path ends, and may not be the lowest.", "eV": {"r²SCAN+rVV10": -1.14, "HSE06-D3(BJ)": -0.91, "rev-vdW-DF2": -0.82, "RPBE": -0.28}, "agreement": "The slab's 3 methods with dispersion agree on the sign, and span 0.32 eV, or 28% of r²SCAN+rVV10's value. RPBE, without dispersion, has the same sign as r²SCAN+rVV10.", "zero_point_term_to_add_eV": {"r²SCAN+rVV10": 0.12}}, {"quantity": "reaction energy to the lowest product found", "definition": "The energy of the same bond's splitting, to the lowest product found, which another step's search on this surface had reached, and DFT relaxed again here. No path to that product was calculated. This case's series take this value. Its route or site: over two bonded atoms. In it N79 is bonded to H116, Al91, Al89 and Al67; Al92 is bonded to F110, F115, N83 and N80; F115 is bonded to Al92 and Al87; H116 is bonded to N79. The lowest product also has Al85–F114 formed, and N79–Al92 parted, which its energy includes.", "eV": {"r²SCAN+rVV10": -1.56, "HSE06-D3(BJ)": -1.32, "rev-vdW-DF2": -1.22, "RPBE": -0.63}, "agreement": "The slab's 3 methods with dispersion agree on the sign, and span 0.34 eV, or 22% of r²SCAN+rVV10's value. RPBE, without dispersion, has the same sign as r²SCAN+rVV10."}], "states": {"about": "All of these are r²SCAN+rVV10's, unless a key names another method. An atom's number is its place in the cell, and a bonded neighbour is any atom within about 1.3 times the sum of the covalent radii, which at a saddle can be a mere contact. Energies count from the surface before the step, with any arriving gas far away. An imaginary wavenumber is from DFT's curvature along a direction that the optimiser's model gave, so its size is roughly a lower limit. Stiff vibrations are the harmonic ones above 1300 cm⁻¹, of the atoms around the reacting bonds alone. A slab's gap and edges are those of the whole thin slab at its k-points, surface states and underside included, so they aren't the material's own. Where a molecule has no bound empty level, its LUMO is a state of its box. The dipole is the whole cell's, and is positive where its positive end is on top. Bader's charges are from VASP's smooth valence density, in basins that critic2 found, and in tests lay up to 0.23 e from those of our DFT code (about 6% of Si's, and 10% of H's). ", "in_order": [{"state": "the surface before the step", "is": "a minimum", "lengths_Å": {"Al92–N80": 1.91}, "bonded_neighbours_Å": {"N80": "Al68 1.91, Al93 1.91, Al96 1.91, Al92 1.91", "Al92": "F110 1.67, N80 1.91, N79 1.93, N83 1.93"}, "bader_charges_e": {"N80": -2.4, "Al92": 2.43}, "gap_eV": {"r²SCAN+rVV10": 3.47, "HSE06-D3(BJ)": 3.95}, "band_edges_from_the_vacuum_eV": {"r²SCAN+rVV10": {"highest_filled": -8.38, "lowest_empty": -4.91}, "HSE06-D3(BJ)": {"highest_filled": -9.03, "lowest_empty": -5.08}}, "dipole_e_Å": -2.26}, {"state": "the arriving gas", "is": "a molecule of HF", "lengths_Å": {"F115–H116": 0.92}, "stiff_vibrations_per_cm": [4055], "bonded_neighbours_Å": {"F115": "H116 0.92", "H116": "F115 0.92"}, "bader_charges_e": {"F115": -0.77, "H116": 0.77}, "homo_lumo_gap_eV": {"r²SCAN+rVV10": 9.72, "HSE06-D3(BJ)": 10.73}}, {"state": "the adsorbed complex", "is": "a minimum off the path, the lowest that was found with the gas whole, which may lie at another site", "energy_eV": -1.56, "lengths_Å": {"F115–H116": 1.07, "F115–Al87": 1.82, "H116–F114": 1.25}, "stiff_vibrations_per_cm": [1774], "bonded_neighbours_Å": {"Al87": "F115 1.82, N74 1.89, N83 1.90, N75 1.94", "F114": "H116 1.25, Al96 1.76", "F115": "H116 1.07, Al87 1.82", "H116": "F115 1.07, F114 1.25"}, "bader_charges_e": {"Al87": 2.45, "F114": -0.83, "F115": -0.81, "H116": 0.76, "sum over the atoms from the gas": -0.05}, "gap_eV": {"r²SCAN+rVV10": 3.46, "HSE06-D3(BJ)": 3.93}, "dipole_e_Å": -2.22, "other_bonds_since_the_reactants": "Al87–F115 and F114–H116 formed, and Al87–F107 parted"}, {"state": "the path's start", "is": "a minimum", "energy_eV": -1.34, "lengths_Å": {"Al92–F115": 1.83, "F115–H116": 1.1, "N80–H116": 2.59, "Al92–N80": 1.91}, "other_bonds_since_the_reactants": "Al85–F113, Al91–F110, Al95–F110 and F111–H116 formed, and Al87–F107 and Al92–F110 parted"}, {"state": "the saddle", "is": "a saddle", "energy_eV": -0.35, "lengths_Å": {"Al92–F115": 1.81, "F115–H116": 1.09, "N80–H116": 1.47, "Al92–N80": 2.1}, "angles_deg": {"H116–F115–Al92": 79, "N80–Al92–F115": 76}, "imaginary_wavenumber_per_cm": 790, "stiff_vibrations_per_cm": [1897], "bonded_neighbours_Å": {"N80": "Al96 1.94, Al93 1.94, Al68 1.97, Al92 2.10", "Al92": "F115 1.81, F110 1.98, N83 1.88, N79 1.88, N80 2.10", "F115": "H116 1.09, Al92 1.81", "H116": "F115 1.09"}, "bader_charges_e": {"N80": -2.31, "Al92": 2.45, "F115": -0.8, "H116": 0.65, "sum over the atoms from the gas": -0.15}, "gap_eV": {"r²SCAN+rVV10": 3.42, "HSE06-D3(BJ)": 3.9}, "dipole_e_Å": -2.03, "other_bonds_since_the_reactants": "Al91–F110 and Al95–F110 formed"}, {"state": "the path's end", "is": "a minimum", "energy_eV": -1.14, "lengths_Å": {"Al92–F115": 1.67, "F115–H116": 1.75, "N80–H116": 1.02, "Al92–N80": 2.98}, "stiff_vibrations_per_cm": [3487], "bonded_neighbours_Å": {"N80": "H116 1.02, Al96 1.90, Al68 1.90, Al93 1.91", "Al92": "F115 1.67, F110 1.78, N83 1.88, N79 1.89", "F115": "Al92 1.67", "H116": "N80 1.02"}, "bader_charges_e": {"N80": -2.04, "Al92": 2.44, "F115": -0.84, "H116": 0.4, "sum over the atoms from the gas": -0.45}, "gap_eV": {"r²SCAN+rVV10": 3.47, "HSE06-D3(BJ)": 3.95}, "dipole_e_Å": -2.2, "other_bonds_since_the_reactants": "Al95–F110 formed, and Al94–F112 parted"}]}, "structures": {"about": "Positions in Å of the reacting groups and the atoms that hold them, with the vacuum along +z. The minima and saddles are r²SCAN+rVV10's. The slab is periodic in its plane, so two bonded atoms may be printed a cell apart.", "the path's start": "Al68 8.98 -0.01 12.58; N79 8.86 -3.15 14.56; N80 8.99 -0.01 14.47; N83 11.63 -1.55 14.51; Al92 9.84 -1.62 15.08; Al93 7.19 -0.03 15.00; Al96 9.88 1.56 15.11; F110 10.91 -3.36 16.29; F111 7.45 -0.15 16.76; F115 9.43 -1.30 16.84; H116 8.52 -0.68 16.93", "the saddle": "Al68 8.97 -0.01 12.67; N79 8.88 -3.16 14.55; N80 8.97 -0.02 14.64; N83 11.74 -1.49 14.53; Al92 9.99 -1.77 15.16; Al93 7.08 0.00 15.10; Al96 9.90 1.62 15.09; F110 10.86 -3.17 16.25; F111 6.98 0.00 16.78; F115 9.56 -1.03 16.76; H116 9.13 -0.30 16.07", "the path's end": "Al68 8.94 0.01 12.60; N79 8.96 -3.23 14.68; N80 8.80 0.24 14.48; N83 11.77 -1.53 14.60; Al92 10.26 -2.13 15.53; Al93 7.01 0.06 15.13; Al96 9.88 1.67 15.09; F110 11.31 -3.15 16.54; F111 6.73 0.08 16.78; F115 9.55 -1.15 16.68; H116 9.17 -0.47 15.11"}, "notes_on_the_results": {"doubts": ["The slab is undoped, so the field of the crystal's spontaneous polarisation isn't screened by carriers. Its lowest empty level lies at its back, which narrows its gap and can take an adsorbate's electron. In the pattern that was calculated for this cell, two F in three lean into uneven bridges.", "By the path's start, Al85–F113 formed too. The search didn't ask for that, and the energies include it.", "By the path's start F110 has already moved by over 1 Å, with Al91–F110 and Al95–F110 formed, and Al87–F107 parted. No saddle was located for that, and one may lie higher."]}, "run_times": ["search for the step's paths with the learned potential PET-MAD and D3(BJ) (116 atoms): 6,249 s on 16 vCPUs (AMD EPYC).", "starts for a second search with the learned potential PET-MAD and D3(BJ) (116 atoms): 326 s on 8 vCPUs (AMD EPYC).", "searches for saddles and their ends with a learned potential, and not DFT (116 atoms): 158 s on one shared H100.", "single points on a second search's paths with the learned potential PET-MAD and D3(BJ) (116 atoms): 147 s on 4 vCPUs (AMD EPYC).", "r²SCAN+rVV10 relaxation in VASP, with the learned potential PET-MAD choosing the steps, 8 runs (114 to 116 atoms): 203 to 1,237 s each on 32 vCPUs (AMD EPYC, Intel Xeon).", "r²SCAN+rVV10 single point in VASP, after a rough start in RPBE, 11 runs (114 to 116 atoms): 167 to 744 s each on 32 vCPUs (AMD EPYC, Intel Xeon).", "r²SCAN+rVV10 relaxation of a molecule in VASP, with the learned potential PET-MAD choosing the steps (2 atoms): 112 s on 8 vCPUs (AMD EPYC).", "r²SCAN+rVV10 single point of a molecule in VASP, after a rough start in RPBE (2 atoms): 94 s on 8 vCPUs (AMD EPYC).", "r²SCAN+rVV10 search for saddles and their ends in VASP, with the learned potential PET-MAD choosing the steps (116 atoms): 2,069 s on 32 vCPUs (AMD EPYC).", "search for the lowest product with the learned potential PET-MAD and D3(BJ) (116 atoms): 450 s on 16 vCPUs (Intel Xeon).", "rev-vdW-DF2 single point in VASP, after a rough start in RPBE, 5 runs (114 to 116 atoms): 129 to 275 s each on 16 vCPUs (AMD EPYC, Intel Xeon).", "RPBE single point in VASP, after a rough start in RPBE, 5 runs (114 to 116 atoms): 107 to 155 s each on 16 vCPUs (AMD EPYC, Intel Xeon).", "HSE06-D3(BJ) single point in VASP, after a rough start in RPBE, 5 runs (114 to 116 atoms): 228 to 456 s each on 32 vCPUs (AMD EPYC, Intel Xeon).", "rev-vdW-DF2 single point of a molecule in VASP, after a rough start in RPBE (2 atoms): 34 s on 8 vCPUs (AMD EPYC).", "RPBE single point of a molecule in VASP, after a rough start in RPBE (2 atoms): 20 s on 8 vCPUs (AMD EPYC).", "HSE06-D3(BJ) single point of a molecule in VASP, after a rough start in RPBE (2 atoms): 30 s on 8 vCPUs (AMD EPYC).", "r²SCAN+rVV10 force constants by finite differences in VASP, 4 runs (114 to 116 atoms): 1,784 to 4,652 s each on 32 vCPUs (AMD EPYC, Intel Xeon).", "r²SCAN+rVV10 force constants by finite differences in VASP (2 atoms): 263 s on 8 vCPUs (AMD EPYC)."]}